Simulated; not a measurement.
{"formula": "RbPSe6", "space_group": "Pca2_1", "property": "relaxed structure and ground state", "method": {"name": "r²SCANh", "program": "dft", "in_general": "The crystal is relaxed with density functional theory in a plane-wave PAW code, using r²SCANh, a hybrid of r²SCAN with a tenth of exact exchange, with spin. DFT starts from a learned potential's guess (PET-MAD or PET-OMat) where that lies near the starting structure, and from the starting structure too where the guess goes far. A few collinear magnetic orders are tried wherever a moment survives, and the relaxation keeps the starting symmetry unless such an order lowers it. All this is at 0 K, for perfectly ordered crystals, without zero-point energy, spin–orbit coupling, a Hubbard U or long-range dispersion forces. Here r²SCAN relaxes each crystal first and searches its magnetic orders. r²SCANh then relaxes it again on a coarser k-mesh, and its energy is corrected to the usual mesh by the change that r²SCAN shows between the two. That leaves an error of about 2 meV per atom in an insulator, and up to 20 in a metal. Where both functionals give a crystal no moments and a gap of over 0.15 eV, and r²SCAN shows that the coarser mesh displaces its structure, that is corrected in the same way."}, "structure": {"cell": {"a": 11.969, "b": 6.991, "c": 11.705}, "sites": [["Rb", "4a", 0.1295, 0.1856, 0], ["P", "4a", 0.1646, 0.7804, 0.3121], ["Se", "4a", 0.0835, 0.6841, 0.1426], ["Se", "4a", 0.1026, 0.2533, 0.6906], ["Se", "4a", 0.124, 0.0752, 0.3409], ["Se", "4a", 0.1315, 0.9397, 0.6151], ["Se", "4a", 0.1378, 0.575, 0.4458], ["Se", "4a", 0.1509, 0.7426, 0.7769]], "relaxed_in": "r²SCANh", "starting_structure": "a measured one from the Crystallography Open Database", "before_relaxation": {"space_group": "Pca2_1", "cell": {"a": 11.776, "b": 6.858, "c": 11.46}, "sites": [["Rb", "4a", 0.1322, 0.19, 0], ["P", "4a", 0.166, 0.7753, 0.3067], ["Se", "4a", 0.0851, 0.679, 0.1334], ["Se", "4a", 0.103, 0.256, 0.6888], ["Se", "4a", 0.126, 0.0779, 0.3351], ["Se", "4a", 0.1291, 0.9362, 0.6114], ["Se", "4a", 0.1344, 0.5654, 0.4426], ["Se", "4a", 0.1461, 0.7378, 0.7781]]}}, "values": {"volume_Å3_per_atom": 30.61, "density_g_per_cm3": 4.0, "formation_energy_eV_per_atom": -0.433, "band_gap_eV": 2.73, "least_direct_gap_eV": 2.75, "magnetic_order": "none"}, "measured": ["Measured at an unlisted temperature: a = 11.776 Å, b = 6.858 Å and c = 11.460 Å (Chung et al., Inorganic Chemistry, 2004; COD 4310931). The relaxed volume is 5.8% larger. In the measured cell, the relaxed fractional coordinates put every atom within 0.09 Å of its measured place."], "notes_on_the_results": {"notes": ["Relaxed RbPSe₆: space group Pca2_1, 32 atoms in the primitive cell, 30.61 Å³ per atom, 4.00 g/cm³", "Neighbours: Rb has 12 Se at 3.51 to 4.06 Å [4 more Se at 4.69 to 4.82 Å]. P has 4 Se at 2.14 to 2.31 Å. Se1 has 1 P at 2.31 Å, 1 Se at 2.34 Å (P–Se–Se 98°) and 2 Rb at 3.90 and 3.92 Å. Se2 and Se4 have 2 Se at 2.34 to 2.39 Å (103 to 105° apart) and 2 Rb at 3.51 to 3.93 Å. Se3 has 1 P at 2.14 Å and 3 Rb (1 at 3.57, 1 at 4.00 and 1 at 4.06 Å). Se5 has 1 P at 2.15 Å and 2 Rb at 3.67 and 3.95 Å. Se6 has 1 P at 2.26 Å, 1 Se at 2.35 Å (P–Se–Se 100°) and 1 Rb at 4.06 Å. The shortest Rb–P distance is 4.16 Å.", "Formation energy: −0.433 eV per atom, from bcc Rb (space group Im-3m), black P (space group Cmce; measured enthalpies usually start from red P or else from white P, which lies higher) and trigonal Se (space group P3_121).", "Magnetism: no moments.", "r²SCAN had relaxed the crystal to 30.61 Å³ per atom.", "Band gap (r²SCANh): 2.73 eV, indirect, from Γ to the zone-boundary point k = (0.5, 0, 0). At their nearest, the two edges' k-points lie 0.26 Å⁻¹ apart. The least direct gap is 2.75 eV, at a point near k = (0.33, 0, 0). On this structure r²SCAN's gap is 2.18 eV, and its least direct gap is 2.21 eV. Here k is in the reciprocal axes of the conventional cell."]}, "run_times": {"this_calculation": ["The learned potential PET-MAD, first guess at the structure, which DFT may not use (32 atoms): 13 s on 4 vCPUs (AMD EPYC).", "r²SCAN single point, 2 runs (32 atoms): 25 s (54 k-points) and 26 s (12 k-points, spin-polarised) on 16 vCPUs (AMD EPYC).", "r²SCAN single point (32 atoms, 8 k-points): 15 s on 4 vCPUs (AMD EPYC).", "r²SCAN relaxation, 2 runs (32 atoms): 38 s (54 k-points, 2 steps) and 99 s (12 k-points, 12 steps) on 16 vCPUs (AMD EPYC).", "r²SCANh relaxation (32 atoms, 8 k-points, 8 steps): 2.8 min on 32 vCPUs (Intel Xeon).", "r²SCAN single point with band energies, 2 runs (32 atoms, 12 k-points): 30 s (bands at 17 k-points) and 49 s (bands at 47 k-points) on 16 vCPUs.", "r²SCANh single point with band energies (32 atoms, 8 k-points, bands at 2 k-points): 62 s on 32 vCPUs (AMD EPYC).", "Together these used 3.3 vCPU-hours."]}}